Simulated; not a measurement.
{"formula": "TlAg2ScF6", "space_group": "R-3", "property": "band gap", "method": {"name": "HSE06, without phonons or spin–orbit coupling, but for the values that name the coupling", "program": "dft", "known_error": "In our tests on ten halides of Tl or Pb, HSE06 without spin–orbit coupling missed the measured gap by 0.3 eV on average, either way."}, "notes": ["The change that spin–orbit coupling makes to the gap is from HSE06 made self-consistent with it.", "In our tests on five halides of Tl or Pb, HSE06's gap with the coupling was 0.4 to 1.0 eV narrower than the measured one.", "Coordinates of k are in the reciprocal axes of the conventional cell."], "structure": {"cell": {"a": 6.252, "c": 14.948}, "sites": [["Tl", "3a", 0, 0, 0], ["Ag", "6c", 0, 0, 0.2763], ["Sc", "3b", 0, 0, 0.5], ["F", "18f", 0.0139, 0.2678, 0.4204]], "relaxed_in": "r²SCAN", "starting_structure": "a calculated one from the Alexandria database"}, "values": {"band_gap_eV": 5.18, "gap_type": "indirect", "valence_top_at": "zone-boundary point k = (0.5, 0, 0.5)", "conduction_bottom_at": "zone-boundary point k = (0, 0, 1.5)", "least_direct_gap_eV": 5.22, "least_direct_gap_at": "zone-boundary point k = (0.5, 0, 0.5)", "band_gap_with_spin_orbit_eV": 5.02, "gap_type_with_spin_orbit": "direct, or nearly so", "least_direct_gap_with_spin_orbit_eV": 5.02}, "ground_state": {"method": "r²SCAN", "program": "dft", "energy_above_hull_meV_per_atom": 38, "band_gap_eV": 3.8, "band_gap_with_spin_orbit_eV": 3.58, "magnetic_order": "none"}, "run_times": {"this_property": ["HSE06 single point with band energies, 2 runs (10 atoms, 3×3×3 k-mesh): 10 s (bands at 5 k-points) and 11 s (bands at 3 k-points) on 16 vCPUs (Intel Xeon).", "HSE06+SOC single point with band energies (10 atoms, 3×3×3 k-mesh, bands at 3 k-points): 2.0 min on 16 vCPUs (Intel Xeon).", "Together these used 38 vCPU-minutes."]}}